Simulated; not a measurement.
{"formula": "LaMoO4", "space_group": "P4/nbm", "property": "band gap and magnetic moments under pressure", "method": {"name": "r²SCAN+U (U = 2.7 eV on Mo), from cells of slightly less and more volume with the shape and atoms relaxed, at 0 K", "program": "dft", "known_error": "In our tests of r²SCAN on nine mostly stiff crystals without moments, the gap's dE/d ln V was on average 1.0 eV from the measured one and its dE/dP 7 meV per GPa, though a soft crystal's error per GPa can be many times that, and those tests say nothing of a magnet's slopes."}, "notes": ["The remaining notes are on the crystal's structure and ground state.", "The gap in r²SCAN+U may be too narrow, but a U on Mo or W can also open a gap in a crystal that is really a metal.", "r²SCAN+U can choose the wrong magnetic order, or give one to a crystal that really has none.", "A U can give moments to a compound with one d electron that really has none, as it does the metal SrVO₃, and VO₂, whose ions really pair."], "caution": "Some of these results are doubtful; see the notes after them.", "values": {"gap_slope_with_pressure_meV_per_GPa": null, "gap_slope_with_log_volume_eV": null, "least_direct_gap_slope_with_log_volume_eV": null, "log_moment_slope_with_log_volume": null, "hydrostatic_bulk_modulus_GPa": null}, "structure": {"origin_choice": 2, "cell": {"a": 5.697, "c": 5.173}, "sites": [["La", "2a", 0.25, 0.25, 0], ["Mo", "2d", 0.75, 0.25, 0.5], ["O", "8m", 0.0773, 0.9227, 0.2626]], "relaxed_in": "r²SCAN+U (U = 2.7 eV on Mo)", "starting_structure": "a calculated one from the Alexandria database"}, "ground_state": {"method": "r²SCAN+U", "program": "dft", "energy_above_hull_meV_per_atom": 38, "band_gap_eV": 0.7, "magnetic_order": "antiferromagnetic"}, "notes_on_the_results": {"notes": ["Under pressure the structure rearranges, with atoms moving by up to 0.21 Å, so the numbers that follow may be far off, and don't count as results. With 2% less and more volume (steps of 0.02 in ln V), and the shape and atoms relaxed, in the same magnetic order, the pressure changes by +0.74 and −2.44 GPa, which is a bulk modulus of 79.5 GPa. Each 1% of volume changes a by 0.50% and c by 0.01%. The r²SCAN+U gap changes by +336 meV when squeezed and by +19 meV when stretched. Those make no single slope. The squeezed side alone gives a dE/d ln V of −16.79 eV and the stretched side 0.96, and neither counts as a result. The least direct gap changes by +201 meV when squeezed and by +15 meV when stretched. Those make no single slope. The squeezed side alone gives a dE/d ln V of −10.03 eV and the stretched side 0.73, and neither counts as a result. The integral of the spin density's size, which is 0.18 μB per atom, changes by −0.55% when squeezed and by +0.27% when stretched, so d ln m/d ln V is 0.21.", "Its elastic constants didn't settle whether the structure is mechanically stable, and these results are for it with its symmetry kept.", "The remaining notes are on the crystal's structure and ground state.", "The crystal's relaxation began in space group Pnc2 with 12 atoms in the primitive cell, and ended within 0.03 Å of the higher symmetry of space group P4/nbm.", "Another structure of this formula, one from Alexandria in space group C2/c, lies 28 meV per atom below the crystal."]}, "run_times": {"this_property": ["r²SCAN+U relaxation in a fixed cell, 8 runs (12 atoms, 240 k-points, spin-polarised): from 22 s (3 steps) to 2.7 min (8 steps) on 16 vCPUs, summing to 11 min.", "r²SCAN+U single point with band energies, 3 runs (12 atoms, 240 k-points, spin-polarised): from 33 s (bands at 71 k-points) to 38 s (bands at 77 k-points) on 16 vCPUs (Intel Xeon), summing to 1.8 min.", "Together these used 3.3 vCPU-hours."]}}